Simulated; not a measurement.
{"formula": "La4Sc", "space_group": "R-3m", "property": "orbital make-up of the electronic states", "method": {"name": "r²SCAN, with Löwdin's projections of the states", "program": "our DFT code", "known_error": "In our tests on 61 crystals, our DFT code and VASP agreed within 0.05 eV on a centre and 1 point on a share nine times in ten, but another choice of orbitals often changes a share by 10 to 60% of itself, and typically moves a centre by 0.1 eV, or by 0.3 for an early metal's d and 0.7 for a metal's p."}, "notes": ["Our DFT code projects the states on free atoms' orbitals, made orthogonal by Löwdin's method, and our own script averages over energy, so counts and shares are approximate.", "A shell's centre is the mean energy of the middle 80% of its filled states, over all its element's atoms, and its marks are the means around their 10% and 90% points. Its count includes its share of the bonds, so a formally empty shell has one too.", "Energies are from the Fermi level, and states are counted down to −12 eV, or −17 for La 5d and Sc 3d. A shell may have gaps between its marks, so its centre is a mean and needn't be a level. Weight in a distant band can pull a mark far out, and the centre too.", "Densities of states are of both spins, and are converged to about 5%, except beside narrow peaks and in dips. Those at the Fermi level are averaged over about 0.1 eV, so beside a steep edge they take in its tail.", "The rest of the states lies in shells that aren't named, such as most elements' outer s, or in no orbital, as between the atoms. Most metals' empty p shells aren't projected on, so their neighbours' counts and shares take in part of that weight.", "The d shells of La and Sc are wide enough to take in part of the neighbours' states, so their weight in the filled states and at the Fermi level can be too high.", "The f shell of La is empty in the free atom, so its count is mixed in from other states, and its weight in the filled states and at the Fermi level depends much on the projection.", "The remaining notes are on the crystal's structure and ground state.", "r²SCAN can give a metal moments that are too large, or that the real one lacks, and can choose the wrong order."], "caution": "The crystal's structure or ground state is in some doubt; see the notes after the results.", "structure": {"cell": {"a": 3.699, "c": 44.699}, "sites": [["La", "6c", 0, 0, 0.2016], ["La", "6c", 0, 0, 0.3959], ["Sc", "3a", 0, 0, 0]], "relaxed_in": "r²SCAN", "starting_structure": "a calculated one from the Alexandria database"}, "values": {"filled_shells": {"La 5d": {"electrons_per_atom": 2.4, "centre_eV": -0.97, "lower_mark_eV": -1.8, "upper_mark_eV": -0.3}, "La 4f": {"electrons_per_atom": 0.1, "centre_eV": -0.65, "lower_mark_eV": -1.3, "upper_mark_eV": -0.1}, "Sc 3d": {"electrons_per_atom": 1.6, "centre_eV": -0.81, "lower_mark_eV": -1.7, "upper_mark_eV": -0.2}}, "states_at_the_fermi_level_per_eV_per_atom": 1.05, "mean_states_per_eV_per_atom_in_ranges_from_the_fermi_level": {"−1.5 to 0 eV": 1.5, "−0.3 to 0 eV": 1.09, "0 to 0.3 eV": 1.13, "0 to 1.5 eV": 1.74}, "shares_at_the_fermi_level_percent": {"La 5d": 62, "Sc 3d": 21, "La 4f": 8, "the rest": 9}, "states_at_the_fermi_level_per_eV_per_atom_of_its_element": {"La 5d": 0.82, "La 4f": 0.11, "Sc 3d": 1.1}}, "ground_state": {"method": "r²SCAN", "program": "our DFT code", "energy_above_hull_meV_per_atom": 38, "magnetic_order": "antiferromagnetic"}, "notes_on_the_results": {"notes": ["Within 1.5 eV of the Fermi level the density of states, per eV and atom and averaged over about 0.1 eV, is highest (2.38) at +1.35 eV. Within 1.5 eV of the Fermi level it is lowest (1.05) at the Fermi level.", "The remaining notes are on the crystal's structure and ground state.", "Another structure of this formula, one from Alexandria in space group I4/mmm, lies 15 meV per atom below the crystal.", "In its magnetic order, a distortion strains the crystal by up to 0.8%, which is averaged out in the structure that is given."]}, "run_times": {"this_property": ["Our DFT code, r²SCAN single point with density of states (10 atoms, 600 k-points, 3,240-point k-mesh for the density of states, spin-polarised): 17 min on 16 vCPUs (Intel Xeon).", "Our DFT code, r²SCAN single point with density of states (10 atoms, 600 k-points, 3,240-point k-mesh for the density of states, spin-polarised): 10 min on 32 vCPUs (AMD EPYC).", "Together these used 9.9 vCPU-hours."]}}